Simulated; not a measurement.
{"formula": "K3Ti2Br9", "space_group": "P2_1", "property": "orbital make-up of the electronic states", "method": {"name": "r²SCAN+U+rVV10 (U = 1.4 eV on Ti), with Löwdin's projections of the states", "program": "our DFT code", "known_error": "In our tests on eleven compounds of Cr to Ni, VASP's U, which acts on other orbitals than our DFT code's, gave the d states 1 to 9 points more of the valence edge, in one made the lowest empty state another band's, and moved the d states' centre up by up to 0.4 eV and the anion's p down by up to 0.6 in the five where those were compared, while another choice of orbitals often changes a share by 10 to 60% of itself."}, "notes": ["Our DFT code projects the states on free atoms' orbitals, made orthogonal by Löwdin's method, and our own script averages over energy, so counts and shares are approximate.", "A shell's centre is the mean energy of the middle 80% of its filled states, over all its element's atoms, and its marks are the means around their 10% and 90% points. Its count includes its share of the bonds, so a formally empty shell has one too.", "Energies are from the valence-band top, and states are counted down to −17 eV. A shell may have gaps between its marks, so its centre is a mean and needn't be a level. Weight in a distant band can pull a mark far out, and the centre too.", "The U lowers the filled states of the shell that it acts on and raises the empty ones, so these figures depend on its size.", "The shares of the highest filled and the lowest empty state are means over any states that are degenerate with them. Those within 0.3 eV can differ, since a flatter band nearby can outweigh that state.", "The rest of the states lies in shells that aren't named, such as most elements' outer s, or in no orbital, as between the atoms. Most metals' empty p shells aren't projected on, so their neighbours' counts and shares take in part of that weight.", "These states are calculated without spin–orbit coupling, which would split Br 4p.", "The remaining notes are on the crystal's structure and ground state.", "In our tests on five chlorides and bromides, the gap in r²SCAN with a U was up to 1.5 eV too narrow.", "r²SCAN+U+rVV10 can choose the wrong magnetic order, or give one to a crystal that really has none.", "A U can give moments to a compound with one d electron that really has none, as it does the metal SrVO₃, and VO₂, whose ions really pair.", "With a U, an order of the d orbitals can distort a crystal far more than it really does."], "caution": "The crystal's structure or ground state is in some doubt; see the notes after the results.", "structure": {"cell": {"a": 7.334, "b": 18.36, "c": 7.378, "beta": 119.69}, "sites": [["K", "2a", 0.0079, 0, 0.0069], ["K", "2a", 0.3249, 0.6886, 0.7046], ["K", "2a", 0.3406, 0.3124, 0.628], ["Ti", "2a", 0.3404, 0.9092, 0.6916], ["Ti", "2a", 0.3459, 0.0923, 0.6537], ["Br", "2a", 0.0192, 0.0033, 0.5577], ["Br", "2a", 0.1185, 0.8333, 0.3768], ["Br", "2a", 0.1311, 0.1601, 0.3114], ["Br", "2a", 0.2258, 0.8419, 0.9197], ["Br", "2a", 0.2276, 0.1713, 0.8505], ["Br", "2a", 0.3222, 0.6596, 0.2524], ["Br", "2a", 0.3278, 0.338, 0.1771], ["Br", "2a", 0.4551, 0.508, 0.0047], ["Br", "2a", 0.4563, 0.9911, 0.4641]], "relaxed_in": "r²SCAN+U+rVV10 (U = 1.4 eV on Ti)", "starting_structure": "a calculated one from the Materials Cloud three-dimensional crystals database, as copied in the data set Massive Atomic Diversity"}, "values": {"filled_shells": {"K 3p": {"electrons_per_atom": 6.0, "centre_eV": -13.21, "lower_mark_eV": -13.3, "upper_mark_eV": -13.1}, "Ti 3d": {"electrons_per_atom": 2.5, "centre_eV": -2.21, "lower_mark_eV": null, "upper_mark_eV": -0.1}, "Br 4p": {"electrons_per_atom": 5.5, "centre_eV": -2.52, "lower_mark_eV": -3.9, "upper_mark_eV": -1.3}}, "shares_within_0.3_eV_of_the_valence_band_top_percent": {"Ti 3d": 70, "Br 4p": 28, "the rest": 2}, "shares_within_0.3_eV_of_the_conduction_band_bottom_percent": {"Ti 3d": 86, "Br 4p": 12, "the rest": 2}, "shares_of_the_highest_filled_state_percent": {"Ti 3d": 68, "Br 4p": 31, "the rest": 1}, "shares_of_the_lowest_empty_state_percent": {"Ti 3d": 85, "Br 4p": 11, "the rest": 3}}, "ground_state": {"method": "r²SCAN+U+rVV10", "program": "our DFT code", "energy_above_hull_meV_per_atom": 0, "magnetic_order": "antiferromagnetic"}, "notes_on_the_results": {"notes": ["Part of Ti 3d lies far down, among the s bands, which pull its lower mark down to −5.8 eV, so that isn't given as a value.", "The highest energy at which K 3p holds most of the states is −13.08 eV, and the next band begins 8.15 eV above that.", "The remaining notes are on the crystal's structure and ground state.", "The crystal's relaxation began in space group P6_3/m with 28 atoms in the primitive cell, and didn't keep that symmetry.", "The electrons with a U may settle in several states, and this is the lowest that a search found in this cell."]}, "run_times": {"this_property": ["Our DFT code, r²SCAN+U+rVV10 single point with density of states (28 atoms, 48 k-points, 243-point k-mesh for the density of states, spin-polarised): 16 min on 16 vCPUs (AMD EPYC)."]}}